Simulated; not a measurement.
{"formula": "Mg14NiMnO16", "space_group": "P4/mmm", "property": "electric field gradients and quadrupole couplings", "method": {"name": "r²SCAN+U (U = 2.4 eV on Ni and 1.7 eV on Mn)", "program": "our DFT code", "known_error": "In our tests on 74 crystals, none a known magnet or with a U, 83 quadrupole couplings lay typically 10% from the measured ones, but small ones can be far off, and in four salts with nearly degenerate d orbitals Fe's Mössbauer splittings were mostly 1.6 to 3 times too large."}, "notes": ["The gradients are for atoms at rest. Vzz is the tensor's principal value of largest size. A coupling is the size of eQVzz/h, for the isotope's tabulated quadrupole moment Q (Stone, IAEA, INDC(NDS)-0833, 2021). A site's number counts its element's sites in the structure's order.", "The gradient at Ni is less sure than the known error says. In our repeats of gradients over 0.3 × 10²¹ V/m² that passed our other checks, our DFT code's and VASP's sizes differed by over a quarter at 17 of 48 sites of Ni and 12 of 44 of Ir, against 4% of all others.", "The gradients are those of the magnetic state, whose order, uneven filling of the orbitals or slight distortion can give a site a gradient or an asymmetry that the structure's symmetry forbids. Where it makes a site's atoms differ, the largest is given. An NQR line leaves out the hyperfine field of that order, which would split it.", "The remaining notes are on the crystal's structure and ground state.", "In our tests on oxides, the gap in r²SCAN with a U missed measured ones by 0.5 eV on average, and was about as often too wide as too narrow.", "r²SCAN+U can choose the wrong magnetic order, or give one to a crystal that really has none."], "caution": "Some of these results are doubtful; see the notes after them.", "values": {"sites": {"Mg1": {"Vzz_1e21_V_per_m2": -0.92, "asymmetry": 0.4, "isotope": "25Mg", "quadrupole_coupling_size_MHz": 4.4, "highest_NQR_line_MHz": 1.28}, "Mg2": {"Vzz_1e21_V_per_m2": 0.139, "asymmetry": 0.7, "isotope": "25Mg", "quadrupole_coupling_size_MHz": 0.669, "highest_NQR_line_MHz": 0.186}, "Mg3": {"Vzz_1e21_V_per_m2": -0.038, "asymmetry": 0.51, "isotope": "25Mg", "quadrupole_coupling_size_MHz": 0.183, "highest_NQR_line_MHz": 0.052}, "Mg4": {"Vzz_1e21_V_per_m2": -0.034, "asymmetry": 0.34, "isotope": "25Mg", "quadrupole_coupling_size_MHz": 0.165, "highest_NQR_line_MHz": 0.048}, "Ni": {"Vzz_1e21_V_per_m2": 0.64, "asymmetry": 0.0, "isotope": "61Ni", "quadrupole_coupling_size_MHz": 2.51, "highest_NQR_line_MHz": 1.26}, "Mn": {"Vzz_1e21_V_per_m2": -1.99, "asymmetry": 0.0, "Vzz_axis": "along c (towards a neighbouring O)", "isotope": "55Mn", "quadrupole_coupling_size_MHz": 15.9, "highest_NQR_line_MHz": 4.76}, "O1": {"Vzz_1e21_V_per_m2": 4.93, "asymmetry": 0.0, "isotope": "17O", "quadrupole_coupling_size_MHz": 3.05, "highest_NQR_line_MHz": 0.916}, "O2": {"Vzz_1e21_V_per_m2": 1.03, "asymmetry": 0.0, "isotope": "17O", "quadrupole_coupling_size_MHz": 0.635, "highest_NQR_line_MHz": 0.191}, "O3": {"Vzz_1e21_V_per_m2": 0.36, "asymmetry": 0.12, "isotope": "17O", "quadrupole_coupling_size_MHz": 0.226, "highest_NQR_line_MHz": 0.068}, "O4": {"Vzz_1e21_V_per_m2": -0.114, "asymmetry": 0.97, "isotope": "17O", "quadrupole_coupling_size_MHz": 0.07, "highest_NQR_line_MHz": 0.019}, "O5": {"Vzz_1e21_V_per_m2": 2.38, "asymmetry": 0.12, "isotope": "17O", "quadrupole_coupling_size_MHz": 1.47, "highest_NQR_line_MHz": 0.44}, "O6": {"Vzz_1e21_V_per_m2": 0.29, "asymmetry": 0.82, "isotope": "17O", "quadrupole_coupling_size_MHz": 0.182, "highest_NQR_line_MHz": 0.05}}}, "structure": {"cell": {"a": 8.443, "c": 4.223}, "sites": [["Mg", "2e", 0, 0.5, 0.5], ["Mg", "4k", 0.2483, 0.2483, 0.5], ["Mg", "4l", 0.2487, 0, 0], ["Mg", "4n", 0.2476, 0.5, 0], ["Ni", "1b", 0, 0, 0.5], ["Mn", "1d", 0.5, 0.5, 0.5], ["O", "1a", 0, 0, 0], ["O", "1c", 0.5, 0.5, 0], ["O", "2f", 0, 0.5, 0], ["O", "4j", 0.2499, 0.2499, 0], ["O", "4m", 0.2499, 0, 0.5], ["O", "4o", 0.2423, 0.5, 0.5]], "relaxed_in": "r²SCAN+U (U = 2.4 eV on Ni and 1.7 eV on Mn)", "starting_structure": "a calculated one from the Materials Project"}, "ground_state": {"method": "r²SCAN+U", "program": "our DFT code", "energy_above_hull_meV_per_atom": 9, "magnetic_order": "antiferromagnetic"}, "notes_on_the_results": {"notes": ["By Löwdin's projections, Mn's d orbitals hold 5.32 electrons, and dxy + dx²−y² − (dxz + dyz)/2 − dz² is −0.02, with z along the axis of Vzz. These counts move charge from anions to cations, so they compare only between sites with like neighbours, and to about 0.03 electron. A positive imbalance makes Vzz more positive, but uneven p orbitals, which aren't counted, often outweigh it.", "Where the asymmetry is near 1, Vzz's sign and axis say little.", "The remaining notes are on the crystal's structure and ground state.", "The lowest calculated mixture of competing phases rests on the fitted energy of Ni, with which that metal's compounds are usually off by 0.1 eV for each of its atoms, and seldom by over 0.3. Alloys and other metal-rich compounds of Ni are left out in r²SCAN+U, and one of them might lower the mixture."]}, "run_times": {"this_property": ["Our DFT code, r²SCAN+U single point with electric field gradients (64 atoms, 5×5×5 k-mesh, spin-polarised): 50 s on 16 vCPUs (AMD EPYC).", "Our DFT code, r²SCAN+U single point (64 atoms, 5×5×5 k-mesh, spin-polarised): 67 s on 16 vCPUs (AMD EPYC).", "Together these used 31 vCPU-minutes."]}}